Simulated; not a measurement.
{"formula": "Pd4Pt5Ag2", "space_group": "C2/m", "property": "electric field gradients and quadrupole couplings", "method": {"name": "r²SCAN", "program": "our DFT code", "known_error": "These runs use's own PAW data, which differ from the ground state's."}, "notes": ["The gradients are for atoms at rest. Vzz is the tensor's principal value of largest size. A coupling is the size of eQVzz/h, for the isotope's tabulated quadrupole moment Q (Stone, IAEA, INDC(NDS)-0833, 2021). A site's number counts its element's sites in the structure's order.", "Spin–orbit coupling is left out, which can move the gradients at and beside Pt. In our tests it moved some heavy elements' by next to nothing, and Bi's in Bi₂Se₃ by over half."], "caution": "Some of these results are doubtful; see the notes after them.", "structure": {"cell": {"a": 18.24, "b": 2.731, "c": 6.971, "beta": 96.76}, "sites": [["Pd", "4i", 0.3145, 0, 0.5541], ["Pd", "4i", 0.4617, 0, 0.6523], ["Pt", "2a", 0, 0, 0], ["Pt", "4i", 0.26, 0, 0.1755], ["Pt", "4i", 0.3709, 0, 0.9343], ["Ag", "4i", 0.0995, 0, 0.696]], "relaxed_in": "r²SCAN", "starting_structure": "a calculated one from the Alexandria database"}, "values": {"sites": {"Pd1": {"Vzz_1e21_V_per_m2": -3.26, "asymmetry": 0.72, "isotope": "105Pd", "quadrupole_coupling_size_MHz": 52.0, "highest_NQR_line_MHz": 14.4}, "Pd2": {"Vzz_1e21_V_per_m2": -3.5, "asymmetry": 0.41, "isotope": "105Pd", "quadrupole_coupling_size_MHz": 55.8, "highest_NQR_line_MHz": 16.2}, "Pt1": {"Vzz_1e21_V_per_m2": -6.97, "asymmetry": 0.27, "Vzz_axis": "along c"}, "Pt2": {"Vzz_1e21_V_per_m2": -1.44, "asymmetry": 0.16, "Vzz_axis": "at 54° to its shortest bond (to Pd)"}, "Pt3": {"Vzz_1e21_V_per_m2": -2.57, "asymmetry": 0.65, "Vzz_axis": "at 31° to its shortest bond (to Pd)"}, "Ag": {"Vzz_1e21_V_per_m2": 0.82, "asymmetry": 0.59}}}, "ground_state": {"method": "r²SCAN", "program": "our DFT code", "energy_above_hull_meV_per_atom": 59, "magnetic_order": "none"}, "notes_on_the_results": {"notes": ["At Pt2, a coarser mesh of k-points changes the gradient by 5%.", "By Löwdin's projections in our DFT code, Pt1's d orbitals hold 8.95 electrons, and dxy + dx²−y² − (dxz + dyz)/2 − dz² is −0.26, with z along the axis of Vzz; Pt2's d orbitals hold 8.99 electrons, and dxy + dx²−y² − (dxz + dyz)/2 − dz² is −0.02, with z along the axis of Vzz; Pt3's d orbitals hold 8.97 electrons, and dxy + dx²−y² − (dxz + dyz)/2 − dz² is −0.20, with z along the axis of Vzz. These counts move charge from anions to cations, so they compare only between sites with like neighbours, and to about 0.03 electron. A positive imbalance makes Vzz more positive, but uneven p orbitals, which aren't counted, often outweigh it.", "The gradient at Pd1, Pd2, Pt1, Pt2 and Pt3 is what is left of large parts that cancel. In our repeats of gradients over 0.3 × 10²¹ V/m² that passed our other checks, our DFT code's and VASP's sizes differed by over a quarter at 3 of 36 sites of Pd.", "At Pd1, Pd2 and Ag, a coarser mesh of k-points may change the gradient by up to a quarter, or by 0.04 × 10²¹ V/m² where it is small.", "We haven't compared a gradient at Pt1, Pt2 and Pt3 with measurement, so the known error doesn't cover it."]}, "run_times": {"this_property": ["Our DFT code, r²SCAN single point with electric field gradients (11 atoms, 1,152 k-points): 46 s on 16 vCPUs (Intel Xeon).", "Our DFT code, r²SCAN single point with electric field gradients on a coarser k-mesh as a check (11 atoms, 576 k-points): 53 s on 4 vCPUs (Intel Xeon).", "Our DFT code, r²SCAN single point (11 atoms, 576 k-points): 26 s on 16 vCPUs (Intel Xeon).", "Together these used 23 vCPU-minutes."]}}